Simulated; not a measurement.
{"formula": "GaTaBr6", "space_group": "C2/m", "property": "effective masses", "method": {"name": "r²SCAN+rVV10 without spin–orbit coupling or phonons, as the bare bands' conductivity masses, averaged over each edge's carriers at 300 K", "program": "The DFT code and BoltzTraP2 26.3.1", "known_error": "In our tests against HSE06 with spin–orbit coupling, r²SCAN's mean masses were 8% off for the electrons of 12 semiconductors and 13% off for the holes of nine, which were mostly too light."}, "notes": ["A carrier's mass is the harmonic mean over directions.", "The distance to the next band is the least at one k-point, among the states within 0.1 eV of the edge.", "Spin–orbit coupling on its heavy atoms can change the masses markedly.", "Coordinates of k are in the reciprocal axes of the conventional cell."], "caution": "The crystal's structure or ground state is in some doubt; see the notes after the results.", "values": {"electron_mass_mₑ": 0.72, "electron_masses_by_direction_mₑ": {"at 2° from [101]": 0.27, "along b": 3.8, "at 4° from [10−1]": 4.5}, "electron_mass_within_layers_mₑ": 0.51, "electron_density_of_states_mass_mₑ": 1.6, "effective_density_of_conduction_states_at_300_K_per_cm3": 5.1e+19, "conduction_bottom_at": "zone-boundary point k = (0, 1, 0.5)", "distance_to_the_next_conduction_band_eV": 0.22, "hole_mass_mₑ": 0.31, "hole_masses_by_direction_mₑ": {"at 2° from [101]": 0.13, "at 3° from [10−1]": 0.51, "along b": 21}, "hole_mass_within_layers_mₑ": 0.21, "hole_density_of_states_mass_mₑ": 1.6, "effective_density_of_valence_states_at_300_K_per_cm3": 4.9e+19, "valence_top_at": "zone-boundary point k = (0.5, 0.5, 0)", "distance_to_the_next_valence_band_eV": 1.44}, "structure": {"cell": {"a": 6.946, "b": 11.088, "c": 6.785, "beta": 107.55}, "sites": [["Ga", "2a", 0, 0, 0], ["Ta", "2d", 0, 0.5, 0.5], ["Br", "4i", 0.2623, 0, 0.7144], ["Br", "8j", 0.2108, 0.3392, 0.731]], "relaxed_in": "r²SCAN+rVV10", "starting_structure": "a calculated one from the Alexandria database"}, "ground_state": {"method": "r²SCAN+rVV10", "program": "dft", "energy_above_hull_meV_per_atom": 73, "magnetic_order": "none"}, "notes_on_the_results": {"notes": ["The remaining notes are on the crystal's structure and ground state.", "At its size, the gap in r²SCAN+rVV10 is typically 20 to 40% too narrow, by our tests, and can be under half the real one."]}, "run_times": {"this_property": ["r²SCAN+rVV10 single point with band energies (8 atoms, 32 k-points, bands at 67 k-points): 22 s on 4 vCPUs (Intel Xeon).", "r²SCAN+rVV10 single point with band energies, 5 runs (8 atoms, 32 k-points): from 8 s (bands at 262 k-points) to 17 s (bands at 320 k-points) on 16 vCPUs, summing to 54 s.", "BoltzTraP2, band interpolation and Boltzmann transport (8 atoms, 4 bands, 720 irreducible k-points): 33 s on 4 vCPUs (AMD EPYC).", "Together these used 18 vCPU-minutes."]}}